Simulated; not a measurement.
{"formula": "Nb5Mn4Fe", "space_group": "P4/mmm", "property": "plasma frequency and Fermi velocity", "method": {"name": "r²SCAN", "program": "The DFT code and BoltzTraP2 26.3.1", "known_error": "In our tests on 28 metals, its plasma frequencies missed the measured ones by 13% in the median and were mostly too high, most of all in the magnets Fe and FeSn, at 1.7 and 2.6 times the measured."}, "notes": ["BoltzTraP2 interpolated the bands from 6160 irreducible k-points. The sums over the Fermi surface are at 300 K, without spin–orbit coupling. The plasma frequency is Drude's, unscreened. All electrons are taken to have one mean free path λ, which isn't calculated. Correlations that make electrons heavier are left out.", "These are the figures of the magnetic order that is given, and can change much with that order.", "The remaining notes are on the crystal's structure and ground state.", "r²SCAN puts the magnetic metals Cr, Fe and Co too low in energy beside many of their compounds, so one that has been made can seem unstable, most of all where that element is among its competing phases.", "r²SCAN can give a metal moments that are too large, or that the real one lacks, and can choose the wrong order."], "caution": "The crystal's structure or ground state is in some doubt; see the notes after the results.", "values": {"plasma_frequency_eV": 3.89, "rms_fermi_velocity_1e5_m_per_s": 3.9, "resistivity_times_mean_free_path_1e-16_ohm_m2": 16.2, "lowest_plasma_frequency_eV": 3.56, "highest_plasma_frequency_eV": 4.04, "resistivity_times_mean_free_path_along_best_axis_1e-16_ohm_m2": 14.2, "resistivity_times_mean_free_path_along_worst_axis_1e-16_ohm_m2": 22.5, "spin_polarisation_of_current_percent": -23}, "structure": {"cell": {"a": 3.056, "c": 15.28}, "sites": [["Nb", "1a", 0, 0, 0], ["Nb", "2g", 0, 0, 0.1996], ["Nb", "2g", 0, 0, 0.3989], ["Mn", "2h", 0.5, 0.5, 0.0997], ["Mn", "2h", 0.5, 0.5, 0.2995], ["Fe", "1d", 0.5, 0.5, 0.5]], "relaxed_in": "r²SCAN", "starting_structure": "a calculated one from the Alexandria database"}, "ground_state": {"method": "r²SCAN", "program": "dft", "energy_above_hull_meV_per_atom": 78, "magnetic_order": "ferromagnetic", "kind_of_order_is_decided_in_this_method": false}, "notes_on_the_results": {"notes": ["The plasma frequency is 4.04 eV in the ab plane and 3.56 along c, with a root mean square of 3.89.", "The resistivity times λ is 14.2 × 10⁻¹⁶ Ω m² in the ab plane and 22.5 along c, with a harmonic mean of 16.2.", "The mean plasma frequency is 2.41 eV for the majority spin and 3.05 eV for the minority spin, which add in squares. In these sums the two spins have 0.40 and 0.15 states per eV and atom, with root-mean-square velocities of 2.83 and 5.91 × 10⁵ m/s. With one relaxation time, the current's spin polarisation is 23%, in favour of the minority spin.", "The remaining notes are on the crystal's structure and ground state.", "The magnetic order is undecided, since the lowest states are too close to rank with confidence."]}, "run_times": {"this_property": ["r²SCAN single point with band energies, 26 runs (10 atoms, 1,024 k-points, spin-polarised): from 23 s (bands at 63 k-points) to 46 s (bands at 320 k-points) on 16 vCPUs (AMD EPYC), summing to 16 min.", "BoltzTraP2, band interpolation and Boltzmann transport, 5 runs (10 atoms): from 10 s (19 bands, 144 irreducible k-points) to 59 s (21 bands, 2,384 irreducible k-points) on 4 vCPUs (AMD EPYC), summing to 1.8 min.", "BoltzTraP2, band interpolation and Boltzmann transport (10 atoms, 21 bands, 6,160 irreducible k-points): 2.8 min on 32 vCPUs (Intel Xeon).", "Together these used 5.8 vCPU-hours."]}}